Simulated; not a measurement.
{"formula": "Nb2VRh", "space_group": "P4_2/mmc", "property": "Bader charges", "method": {"name": "r²SCAN, with Bader's analysis of the density", "program": "our DFT code", "known_error": "In our tests on over 100 crystals, our DFT code's and VASP's mean charges of an element differed by 0.01 e in the median, and by about 0.3 e at most, in perchlorates, where our DFT code's match a calculation with all the electrons."}, "notes": ["A Bader charge is not an oxidation state: in a salt it's usually smaller, and in an alloy it also counts how the atoms share the space.", "Our own script averages the atoms' charges, and gives any maximum of the density on a bond between two like atoms of a non-metal or metalloid to those atoms.", "Electrons between the atoms, as in an electride, count as an atom's unless the density has a maximum there."], "caution": "The crystal's structure or ground state is in some doubt; see the notes after the results.", "structure": {"cell": {"a": 5.054, "c": 5.016}, "sites": [["Nb", "4j", 0.2521, 0, 0], ["V", "2f", 0.5, 0.5, 0.25], ["Rh", "2c", 0, 0.5, 0]], "relaxed_in": "r²SCAN", "starting_structure": "a calculated one from the Open Quantum Materials Database"}, "values": {"mean_charges_e": {"Nb": 0.61, "V": 0.63, "Rh": -1.85}, "mean_basin_volumes_Å3": {"Nb": 15.2, "V": 12.4, "Rh": 21.3}}, "ground_state": {"method": "r²SCAN", "program": "our DFT code", "energy_above_hull_meV_per_atom": 64, "magnetic_order": "antiferromagnetic"}, "notes_on_the_results": {"notes": ["The remaining notes are on the crystal's structure and ground state.", "Only some starts reach its moments, and DFT often gives such a metal moments that the real one lacks, so this one's may not be real."]}, "run_times": {"this_property": ["Our DFT code, r²SCAN single point with Bader charges (8 atoms, 686 k-points, spin-polarised): 4.3 min on 4 vCPUs (Intel Xeon)."]}}